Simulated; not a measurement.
{"formula": "CsVOBr4", "space_group": "C2", "property": "band gap", "method": {"name": "HSE06, without phonons or spin–orbit coupling, but for the values that name the coupling", "program": "dft", "known_error": "We have no test on such crystals, and in our tests on other compounds of early transition metals HSE06 was usually wider than the measured gap, mostly an edge of absorption, by 0.4 to 1.0 eV."}, "notes": ["Coordinates of k are in the reciprocal axes of the conventional cell."], "values": {"band_gap_eV": 1.86, "gap_type": "direct", "valence_top_at": "zone-boundary point k = (1, 0, 0)", "conduction_bottom_at": "zone-boundary point k = (1, 0, 0)", "least_direct_gap_eV": 1.86, "band_gap_with_spin_orbit_eV": 1.84}, "structure": {"cell": {"a": 11.735, "b": 5.158, "c": 7.332, "beta": 109.31}, "sites": [["Cs", "2a", 0, 0, 0], ["V", "2b", 0, 0.3979, 0.5], ["O", "2b", 0, 0.0946, 0.5], ["Br", "4c", 0.1477, 0.5077, 0.3502], ["Br", "4c", 0.1558, 0.5015, 0.8102]], "relaxed_in": "r²SCAN+rVV10", "starting_structure": "a calculated one from the Open Quantum Materials Database"}, "ground_state": {"method": "r²SCAN+rVV10", "program": "dft", "energy_above_hull_meV_per_atom": 30, "band_gap_eV": 0.92, "magnetic_order": "none"}, "notes_on_the_results": {"notes": ["The valence bands are as high at a point near k = (0.75, 0, 0), to within 0.01 eV.", "The gap with spin–orbit coupling is HSE06's, less the 0.02 eV that the coupling takes from the gap in r²SCAN on this structure."]}, "run_times": {"this_property": ["HSE06 single point with band energies (7 atoms, 72 k-points, bands at 6 k-points): 21 s on 16 vCPUs (Intel Xeon).", "r²SCAN single point, 2 runs (7 atoms): 6 s (48 k-points) and 12 s (200 k-points) on 4 vCPUs (Intel Xeon).", "r²SCAN single point with band energies (7 atoms, 120 k-points, bands at 165 k-points): 17 s on 16 vCPUs (Intel Xeon).", "r²SCAN single point with band energies (7 atoms, 120 k-points, bands at 39 k-points): 36 s on 4 vCPUs (Intel Xeon).", "r²SCAN+SOC single point with band energies (7 atoms, 72 k-points, with a search for the band edges over many further k-points): 27 s on 16 vCPUs (Intel Xeon).", "Together these used 21 vCPU-minutes.", "Of these, the runs added for a study of the band edges with spin–orbit coupling (methods run: r²SCAN, r²SCAN+SOC) used 15 vCPU-minutes.", "A calculation may also rest on runs that weren't added for it."]}}